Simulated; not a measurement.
{"material": "amorphous Hf₀.₇Ga₀.₃O₁.₈₅ on Ga₂AsP", "family": "amorphous insulators on silicon, germanium and other cubic channels", "design": {"channel": "Ga2AsP", "host": "Hf", "guest": "Ga", "share": 0.3, "nitrogen": 0}, "what": "one cell of amorphous Hf₀.₇Ga₀.₃O₁.₈₅", "formula": "Ga12Hf28O74", "method": "Quenched from the melt with the learned potential PET-MAD, which also gave the vibrations, and relaxed with its cell in r²SCAN (our DFT code). The gap with vibrations is from one snapshot, so its difference from the gap at rest is noisy. A gap is at Γ. It passes over one filled level for every 20 anions, and up to as many empty ones that are spread over fewer than ten atoms. The optical permittivity is from r²SCAN in VASP.", "check_against_measurements": {"summary": "This method failed its check, against internal photoemission from one group on 12 channels and photoemission from seven groups on silicon. Between channels, a change in the insulator's conduction edge over the channel's valence edge was 0.68 eV off (root mean square), where 0.5 was allowed and predicting no change gives 0.70. A change of insulator was 0.69 eV off for electrons, against 0.64, and 0.87 for holes, against 0.92. Without silica, both were about twice as far off as predicting no change. Against internal photoemission, the conduction edges of insulators other than silica lay 0.5 eV too low on silicon, on average, and 0.5 eV too high on germanium. Barriers for holes were 0.7 eV too high on average, and Al₂O₃'s and HfO₂'s on silicon 0.9 to 2.3 eV too high. Nine of the alloy channels weren't compared, SiGe among them. The channel's gap, which the barrier for electrons subtracts, is unchecked, as are the density, the permittivity and the bonds.", "properties": {}}, "caveats": ["By our own rule, a cell is partly crystallised if its cations' strongest Bragg peak is over half a perfect crystal's. Glassy ones have 0.15 to 0.4 of it, and some lie between.", "The hybrid's gaps of these glasses can miss those of real films by about 2 eV either way. Silica's is 9.9 eV against a measured 8.9 (Afanas'ev and Stesmans, 2000)."], "quench_ps": 13.8, "partly_crystallised": false, "density_g_cm3": 7.295, "optical_permittivity_zz": 3.562, "gap_ev": {"r2scan": 4.133, "hse06": 5.204, "dielectric_dependent_pbe0": 6.25, "dielectric_dependent_pbe0_with_vibrations": 5.976}, "cations": {"Ga": {"anions_around": 4.25, "median_bond_angstrom": 1.871}, "Hf": {"anions_around": 6.286, "median_bond_angstrom": 2.099}}, "largest_force_left_ev_angstrom": 0.022, "structure_from_learned_potential": {"lattice_angstrom": [[11.724, 0.0, 0.0], [0.0, 11.724, 0.0], [0.0, 0.0, 11.724]], "sites_fractional": [["O", 0.5322, 0.8162, 0.3028], ["Ga", 0.7013, 0.7971, 0.0513], ["O", 0.4064, 0.7161, 0.0128], ["O", 0.206, 0.1232, 0.8418], ["Hf", 0.6875, 0.8322, 0.3622], ["O", 0.6582, 0.6385, 0.0825], ["Hf", 0.6426, 0.99, 0.891], ["O", 0.0385, 0.7001, 0.3282], ["Hf", 0.0217, 0.6373, 0.9985], ["O", 0.1255, 0.1647, 0.5059], ["O", 0.7575, 0.8521, 0.1839], ["Hf", 0.2895, 0.5273, 0.5242], ["O", 0.9958, 0.0558, 0.7379], ["Hf", 0.1869, 0.6251, 0.2621], ["O", 0.5452, 0.2223, 0.3672], ["O", 0.7602, 0.6779, 0.314], ["Hf", 0.8469, 0.4037, 0.5933], ["Hf", 0.7387, 0.1907, 0.7342], ["O", 0.882, 0.4993, 0.2995], ["Hf", 0.8765, 0.3225, 0.3231], ["O", 0.6737, 0.4449, 0.2364], ["O", 0.3174, 0.3805, 0.4133], ["O", 0.6715, 0.7743, 0.5172], ["O", 0.1713, 0.7198, 0.9753], ["O", 0.6853, 0.063, 0.0357], ["Hf", 0.2007, 0.7285, 0.7994], ["O", 0.7153, 0.0099, 0.3872], ["O", 0.0543, 0.3124, 0.2775], ["Hf", 0.5293, 0.2916, 0.9448], ["O", 0.404, 0.1889, 0.9753], ["O", 0.571, 0.8558, 0.9906], ["Hf", 0.8801, 0.0313, 0.3275], ["O", 0.6, 0.8441, 0.7577], ["O", 0.5386, 0.5788, 0.3858], ["O", 0.1412, 0.5109, 0.3964], ["O", 0.8992, 0.0679, 0.1603], ["O", 0.7486, 0.364, 0.4467], ["Ga", 0.7004, 0.7662, 0.6687], ["Hf", 0.7012, 0.5378, 0.3849], ["O", 0.2829, 0.4431, 0.8211], ["O", 0.2948, 0.8671, 0.8701], ["Hf", 0.3218, 0.0457, 0.9289], ["Hf", 0.047, 0.1567, 0.8746], ["O", 0.9765, 0.3844, 0.4706], ["Ga", 0.6057, 0.2988, 0.2293], ["Ga", 0.2767, 0.802, 0.0599], ["Hf", 0.134, 0.4497, 0.739], ["O", 0.849, 0.8187, 0.6884], ["O", 0.7758, 0.3808, 0.7542], ["O", 0.3508, 0.5577, 0.212], ["O", 0.2314, 0.3615, 0.0961], ["Ga", 0.6807, 0.5157, 0.8197], ["O", 0.4302, 0.5044, 0.6098], ["O", 0.5543, 0.4078, 0.8104], ["Hf", 0.7925, 0.1788, 0.0772], ["Ga", 0.1813, 0.0533, 0.3936], ["O", 0.761, 0.4701, 0.9506], ["O", 0.8846, 0.6454, 0.1113], ["O", 0.9467, 0.9742, 0.5029], ["Ga", 0.8868, 0.3772, 0.884], ["Ga", 0.3953, 0.2623, 0.3454], ["O", 0.743, 0.2079, 0.2692], ["Hf", 0.9767, 0.5663, 0.4326], ["Hf", 0.1527, 0.3207, 0.4257], ["O", 0.1844, 0.9158, 0.4633], ["O", 0.3702, 0.688, 0.7687], ["O", 0.8188, 0.5587, 0.5138], ["O", 0.2741, 0.765, 0.2135], ["O", 0.9028, 0.1728, 0.4187], ["O", 0.669, 0.1705, 0.5862], ["O", 0.6116, 0.1773, 0.8463], ["O", 0.0013, 0.9992, 0.9486], ["Hf", 0.789, 0.5055, 0.1173], ["Ga", 0.8932, 0.7673, 0.2136], ["O", 0.2037, 0.601, 0.6542], ["O", 0.0658, 0.8109, 0.7413], ["O", 0.556, 0.6212, 0.8606], ["O", 0.4474, 0.317, 0.2069], ["O", 0.9269, 0.7299, 0.8871], ["Hf", 0.9831, 0.1162, 0.5802], ["O", 0.9763, 0.4619, 0.9904], ["Ga", 0.5199, 0.6065, 0.0165], ["Ga", 0.6727, 0.1586, 0.433], ["O", 0.891, 0.8567, 0.3478], ["Hf", 0.0599, 0.9907, 0.1112], ["O", 0.0339, 0.325, 0.8166], ["Hf", 0.0366, 0.837, 0.452], ["O", 0.4678, 0.9893, 0.8586], ["O", 0.8845, 0.2386, 0.6408], ["O", 0.2347, 0.9639, 0.0655], ["O", 0.1028, 0.5503, 0.1404], ["Hf", 0.91, 0.9067, 0.8262], ["O", 0.4665, 0.4569, 0.015], ["O", 0.014, 0.8308, 0.125], ["Hf", 0.9427, 0.6718, 0.7192], ["O", 0.1833, 0.3881, 0.5867], ["O", 0.7586, 0.6216, 0.7302], ["O", 0.7777, 0.8763, 0.9329], ["O", 0.871, 0.3404, 0.1423], ["Hf", 0.4333, 0.682, 0.3084], ["O", 0.7768, 0.0314, 0.7803], ["O", 0.0641, 0.1954, 0.0449], ["Ga", 0.3633, 0.4252, 0.1305], ["O", 0.0012, 0.7006, 0.5465], ["O", 0.0797, 0.594, 0.8301], ["Hf", 0.4646, 0.8062, 0.859], ["O", 0.6437, 0.2829, 0.0726], ["O", 0.2653, 0.1759, 0.3445], ["O", 0.0655, 0.016, 0.2903], ["Hf", 0.0701, 0.3565, 0.1093], ["O", 0.3057, 0.6628, 0.4167], ["O", 0.8547, 0.2228, 0.9165], ["Hf", 0.4227, 0.5202, 0.7732], ["O", 0.9701, 0.5017, 0.6668]]}, "structure_after_r2scan": {"lattice_angstrom": [[11.805, 0.102, -0.016], [0.102, 11.405, -0.0], [-0.016, -0.0, 11.868]], "sites_fractional": [["O", 0.526, 0.8233, 0.3113], ["Ga", 0.6969, 0.7999, 0.0537], ["O", 0.4008, 0.7202, 0.0087], ["O", 0.2077, 0.1288, 0.8397], ["Hf", 0.6824, 0.8365, 0.3647], ["O", 0.651, 0.6387, 0.0863], ["Hf", 0.641, 0.9912, 0.891], ["O", 0.0383, 0.6996, 0.3248], ["Hf", 0.024, 0.6388, 0.9968], ["O", 0.1267, 0.1602, 0.5047], ["O", 0.7527, 0.8575, 0.1841], ["Hf", 0.2908, 0.5253, 0.525], ["O", 0.9966, 0.0557, 0.7379], ["Hf", 0.1866, 0.6234, 0.2637], ["O", 0.5508, 0.2219, 0.368], ["O", 0.7378, 0.6744, 0.3119], ["Hf", 0.8503, 0.4028, 0.595], ["Hf", 0.7388, 0.1948, 0.7405], ["O", 0.8771, 0.5016, 0.3011], ["Hf", 0.8798, 0.3214, 0.319], ["O", 0.6725, 0.4405, 0.2434], ["O", 0.3188, 0.3787, 0.4111], ["O", 0.6707, 0.777, 0.5178], ["O", 0.1722, 0.7227, 0.9717], ["O", 0.6872, 0.0641, 0.0354], ["Hf", 0.2017, 0.7318, 0.7972], ["O", 0.7145, 0.0212, 0.3973], ["O", 0.055, 0.3122, 0.2768], ["Hf", 0.5308, 0.2926, 0.9495], ["O", 0.4051, 0.1921, 0.9783], ["O", 0.5676, 0.8555, 0.9881], ["Hf", 0.8708, 0.0361, 0.3247], ["O", 0.5996, 0.8462, 0.757], ["O", 0.5285, 0.5755, 0.3945], ["O", 0.1401, 0.5092, 0.3962], ["O", 0.9034, 0.066, 0.1586], ["O", 0.7479, 0.344, 0.449], ["Ga", 0.7015, 0.7685, 0.6677], ["Hf", 0.6908, 0.5354, 0.3892], ["O", 0.2878, 0.4371, 0.816], ["O", 0.2933, 0.8737, 0.8593], ["Hf", 0.3214, 0.0491, 0.9285], ["Hf", 0.0484, 0.154, 0.8728], ["O", 0.9762, 0.3833, 0.47], ["Ga", 0.6094, 0.2906, 0.2297], ["Ga", 0.2734, 0.8012, 0.0634], ["Hf", 0.1384, 0.4469, 0.7366], ["O", 0.848, 0.8211, 0.6894], ["O", 0.7828, 0.3816, 0.7571], ["O", 0.354, 0.5577, 0.214], ["O", 0.2339, 0.3561, 0.1054], ["Ga", 0.6846, 0.5196, 0.8248], ["O", 0.43, 0.4991, 0.6112], ["O", 0.5608, 0.4075, 0.8147], ["Hf", 0.7953, 0.179, 0.0754], ["Ga", 0.1828, 0.0481, 0.3922], ["O", 0.7698, 0.4768, 0.9536], ["O", 0.8832, 0.6469, 0.1106], ["O", 0.9397, 0.9703, 0.5022], ["Ga", 0.8921, 0.3803, 0.886], ["Ga", 0.3989, 0.2576, 0.344], ["O", 0.7546, 0.2025, 0.2566], ["Hf", 0.974, 0.5651, 0.4306], ["Hf", 0.1549, 0.3181, 0.4239], ["O", 0.1828, 0.9108, 0.4675], ["O", 0.3709, 0.6866, 0.767], ["O", 0.8135, 0.5534, 0.5102], ["O", 0.2709, 0.7677, 0.2154], ["O", 0.9143, 0.1726, 0.4138], ["O", 0.6532, 0.1763, 0.6037], ["O", 0.6139, 0.1771, 0.8514], ["O", 0.0024, 0.9957, 0.9485], ["Hf", 0.7819, 0.5101, 0.1242], ["Ga", 0.8945, 0.7785, 0.2033], ["O", 0.203, 0.6023, 0.652], ["O", 0.064, 0.8121, 0.7394], ["O", 0.5557, 0.6238, 0.8638], ["O", 0.4514, 0.3094, 0.2061], ["O", 0.9275, 0.7275, 0.8842], ["Hf", 0.9855, 0.1105, 0.5786], ["O", 0.9913, 0.459, 0.9837], ["Ga", 0.5155, 0.61, 0.0168], ["Ga", 0.6735, 0.1765, 0.4542], ["O", 0.885, 0.8553, 0.3427], ["Hf", 0.0623, 0.9968, 0.1109], ["O", 0.0334, 0.3225, 0.8079], ["Hf", 0.0353, 0.8382, 0.4434], ["O", 0.467, 0.9945, 0.8579], ["O", 0.8755, 0.2295, 0.6314], ["O", 0.2357, 0.9661, 0.0631], ["O", 0.1043, 0.551, 0.1405], ["Hf", 0.9069, 0.9064, 0.8298], ["O", 0.4628, 0.4577, 0.0157], ["O", 0.0172, 0.8292, 0.1177], ["Hf", 0.9478, 0.6739, 0.7147], ["O", 0.1856, 0.3852, 0.5839], ["O", 0.7587, 0.6199, 0.7274], ["O", 0.7757, 0.8726, 0.9358], ["O", 0.8755, 0.3468, 0.139], ["Hf", 0.4292, 0.6853, 0.314], ["O", 0.7769, 0.0309, 0.7846], ["O", 0.0696, 0.1898, 0.045], ["Ga", 0.3654, 0.4216, 0.1326], ["O", 0.9951, 0.703, 0.541], ["O", 0.0844, 0.5934, 0.8279], ["Hf", 0.4632, 0.8088, 0.855], ["O", 0.6476, 0.2903, 0.0732], ["O", 0.2681, 0.1712, 0.3448], ["O", 0.0662, 0.0041, 0.2919], ["Hf", 0.0733, 0.3569, 0.1106], ["O", 0.3009, 0.6639, 0.4171], ["O", 0.8607, 0.2224, 0.9176], ["Hf", 0.4254, 0.5166, 0.7723], ["O", 0.9741, 0.5012, 0.6615]]}, "run_times": ["r²SCAN and HSE06 on the channel's crystal in our DFT code (8 atoms): 49 s on 16 vCPUs (AMD EPYC).", "melt, quench and vibrations of the glass with PET-MAD, 6 runs (114 atoms): 1,248 to 3,515 s each on 4 vCPUs (AMD EPYC, Intel Xeon).", "r²SCAN relaxation of the glass in our DFT code, 6 runs (114 atoms): 141 to 385 s each on 16 vCPUs (AMD EPYC).", "levels of the glass in our DFT code, once with HSE06 and twice with dielectric-dependent PBE0, 6 runs (114 atoms): 635 to 1,113 s each on 16 vCPUs (AMD EPYC, Intel Xeon).", "melt and quench of the insulator on the channel with PET-MAD, 10 runs (231 atoms): 553 to 1,708 s each on 16 vCPUs (AMD EPYC, Intel Xeon).", "r²SCAN relaxation of the stack in our DFT code, 10 runs (231 atoms): 288 to 601 s each on 16 vCPUs (AMD EPYC, Intel Xeon)."]}